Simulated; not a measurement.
{"formula": "Ca2Ag2IrO6", "space_group": "C2/m", "property": "band gap and magnetic moments under pressure", "method": {"name": "r²SCAN, from cells of slightly less and more volume with the shape and atoms relaxed, at 0 K", "program": "dft", "known_error": "In our tests of r²SCAN on nine mostly stiff crystals without moments, the gap's dE/d ln V was on average 1.0 eV from the measured one and its dE/dP 7 meV per GPa, though a soft crystal's error per GPa can be many times that, and those tests say nothing of a magnet's slopes."}, "notes": ["The slopes leave out spin–orbit coupling, which can change them.", "The remaining notes are on the crystal's structure and ground state.", "The magnetic orders were compared without spin–orbit coupling, which is strong on Ir, and can change which is lowest.", "r²SCAN can choose the wrong magnetic order, or give one to a crystal that really has none."], "caution": "Some of these results are doubtful; see the notes after them.", "structure": {"cell": {"a": 5.746, "b": 10.022, "c": 6.212, "beta": 95.69}, "sites": [["Ag", "4g", 0, 0.1476, 0], ["Ca", "4h", 0, 0.3352, 0.5], ["Ir", "2c", 0, 0, 0.5], ["O", "4i", 0.2952, 0, 0.6652], ["O", "8j", 0.121, 0.1441, 0.3259]], "relaxed_in": "r²SCAN", "starting_structure": "a calculated one from the Alexandria database"}, "values": {"gap_slope_with_pressure_meV_per_GPa": 0.1, "gap_slope_with_log_volume_eV": 0.0, "least_direct_gap_slope_with_log_volume_eV": 0.0, "log_moment_slope_with_log_volume": 0.09, "hydrostatic_bulk_modulus_GPa": 57.1}, "ground_state": {"method": "r²SCAN", "program": "dft", "energy_above_hull_meV_per_atom": 70, "band_gap_eV": 0.39, "band_gap_with_spin_orbit_eV": 0.41, "magnetic_order": "antiferromagnetic"}, "notes_on_the_results": {"notes": ["With 1% less and more volume (steps of 0.01 in ln V), and the shape and atoms relaxed, in the same magnetic order, the pressure changes by +0.56 and −0.58 GPa, which is a bulk modulus of 57.1 GPa. Each 1% of volume changes a by 0.28%, b by 0.28% and c by 0.57%, and the angles too.", "The r²SCAN gap changes by 0 meV when squeezed and by −1 meV when stretched, so dE/d ln V is 0.00 eV and dE/dP is 0.1 meV per GPa.", "The gap stays direct, so the least direct gap has nearly the same slope.", "The integral of the spin density's size, which is 0.27 μB per atom, changes by −0.09% when squeezed and by +0.09% when stretched, so d ln m/d ln V is 0.09.", "Its elastic constants didn't settle whether the structure is mechanically stable, and these results are for it with its symmetry kept.", "A slope of under 1 eV in the volume is within the method's error, so even its sign is unsure.", "The remaining notes are on the crystal's structure and ground state.", "Without a U, the gap in r²SCAN of a compound with moments on an open d shell can be several times too narrow."]}, "run_times": {"this_property": ["r²SCAN relaxation in a fixed cell, 9 runs (22 atoms, 135 k-points, spin-polarised): from 37 s (2 steps) to 89 s (4 steps) on 16 vCPUs (AMD EPYC), summing to 8.4 min.", "r²SCAN single point with band energies, 3 runs (22 atoms, 135 k-points, bands at 35 k-points, spin-polarised): 29 to 52 s each on 16 vCPUs (AMD EPYC), summing to 1.9 min.", "Together these used 2.8 vCPU-hours."]}}